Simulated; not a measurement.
{"formula": "TaCl4F", "space_group": "I-4", "property": "electric field gradients and quadrupole couplings", "method": {"name": "r²SCAN+rVV10", "program": "dft", "known_error": "In our tests on 74 crystals, 83 quadrupole couplings of various elements lay typically 10% from the measured ones, and within 25% four times in five, though small ones can be far off."}, "notes": ["The gradients are for atoms at rest. Vzz is the tensor's principal value of largest size. A coupling is the size of eQVzz/h, for the isotope's tabulated quadrupole moment Q (Stone, IAEA, INDC(NDS)-0833, 2021). A site's number counts its element's sites in the structure's order.", "Spin–orbit coupling is left out, which can move the gradients at and beside Ta. In our tests it moved some heavy elements' by next to nothing, and Bi's in Bi₂Se₃ by over half.", "The remaining notes are on the crystal's structure and ground state.", "In a crystal of molecules, the gap in r²SCAN+rVV10 was typically 35 to 45% narrower than by G₀W₀ in our tests."], "values": {"sites": {"Ta": {"Vzz_1e21_V_per_m2": -14.5, "asymmetry": 0.48, "isotope": "181Ta", "quadrupole_coupling_size_MHz": 1113, "highest_NQR_line_MHz": 233}, "Cl1": {"Vzz_1e21_V_per_m2": 7.61, "asymmetry": 0.13, "Vzz_axis": "towards a neighbouring Ta", "isotope": "35Cl", "quadrupole_coupling_size_MHz": 15.0, "highest_NQR_line_MHz": 7.54}, "Cl2": {"Vzz_1e21_V_per_m2": 7.48, "asymmetry": 0.12, "Vzz_axis": "towards a neighbouring Ta", "isotope": "35Cl", "quadrupole_coupling_size_MHz": 14.8, "highest_NQR_line_MHz": 7.41}, "Cl3": {"Vzz_1e21_V_per_m2": 6.76, "asymmetry": 0.47, "Vzz_axis": "towards a neighbouring Ta", "isotope": "35Cl", "quadrupole_coupling_size_MHz": 13.4, "highest_NQR_line_MHz": 6.92}, "Cl4": {"Vzz_1e21_V_per_m2": 6.52, "asymmetry": 0.34, "Vzz_axis": "at right angles to c (towards a neighbouring Ta)", "isotope": "35Cl", "quadrupole_coupling_size_MHz": 12.9, "highest_NQR_line_MHz": 6.57}, "F": {"Vzz_1e21_V_per_m2": 12.1, "asymmetry": 0.26}}}, "structure": {"cell": {"a": 12.496, "c": 7.98}, "sites": [["Ta", "8g", 0.0475, 0.227, 0.0314], ["Cl", "8g", 0.0368, 0.2336, 0.743], ["Cl", "8g", 0.042, 0.1701, 0.3066], ["Cl", "8g", 0.0604, 0.6299, 0.0709], ["Cl", "8g", 0.1921, 0.7085, 0.4519], ["F", "8g", 0.0825, 0.8751, 0.0085]], "relaxed_in": "r²SCAN+rVV10", "starting_structure": "a calculated one from the Materials Project"}, "ground_state": {"method": "r²SCAN+rVV10", "program": "dft", "energy_above_hull_meV_per_atom": 0, "magnetic_order": "none"}, "notes_on_the_results": {"notes": ["By Löwdin's projections, Cl1's p orbital along the axis of Vzz holds 1.68 electrons, and the two across it 1.82 each on average; Cl2's p orbital along the axis of Vzz holds 1.68 electrons, and the two across it 1.82 each on average; Cl3's p orbital along the axis of Vzz holds 1.67 electrons, and the two across it 1.80 each on average. These counts move charge from anions to cations, so they compare only between sites with like neighbours, and to about 0.03 electron. In our tests an imbalance of under 0.2 electron followed the gradient poorly."]}, "run_times": {"this_property": ["r²SCAN+rVV10 single point with electric field gradients (24 atoms, 81 k-points): 18 s on 16 vCPUs (AMD EPYC).", "r²SCAN+rVV10 single point (24 atoms, 81 k-points): 19 s on 16 vCPUs (AMD EPYC).", "Together these used 9.9 vCPU-minutes."]}}